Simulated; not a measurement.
{"formula": "FeNi7Rh2", "space_group": "P-1", "property": "magnetic ground state among collinear orders", "method": {"name": "r²SCAN", "program": "dft", "known_error": "On metals of V to Ni other than oxides and halides in our tests, it told rightly whether a magnet has a net moment or is an antiferromagnet in 82 of 96, made strong magnets' net moments 14% too large on average, and gave moments to 13 of 22 that have no magnetic order. Its competing phases and elements may have used any of our builds. Put on one zero, their energies agreed within 0.13 meV per atom in nine of ten, but about one magnetic run in fifty ended in another state."}, "notes": ["The moments are spins alone, and a site's is that within a sphere whose radius is about 0.4 of its atom's shortest bond.", "A label such as Ni1 counts that element's sites, in the structure's order.", "Moments that are too large can reverse the polarisation's sign, as they do in iron.", "r²SCAN puts the magnetic metals Cr, Fe and Co too low in energy beside many of their compounds, so one that has been made can seem unstable, most of all where that element is among its competing phases.", "In our tests r²SCAN made most magnetic metals' net moments too large, a few by over half. A weak moment can be several times too large, and even a large one may not be real."], "caution": "Some of these results are doubtful; see the notes after them.", "structure": {"cell": {"a": 4.38, "b": 4.382, "c": 6.687, "alpha": 102.56, "beta": 108.71, "gamma": 99.9}, "sites": [["Fe", "1a", 0, 0, 0], ["Ni", "1g", 0, 0.5, 0.5], ["Ni", "2i", 0.1982, 0.5958, 0.1979], ["Ni", "2i", 0.3966, 0.6971, 0.8973], ["Ni", "2i", 0.4064, 0.2095, 0.3995], ["Rh", "2i", 0.2064, 0.1028, 0.7044]], "relaxed_in": "r²SCAN", "starting_structure": "a calculated one from the Alexandria database"}, "values": {"magnetic_order": "ferromagnetic", "kind_of_order_is_decided_in_this_method": true, "net_moment_μB_per_formula_unit": 9.9, "magnetisation_T": 1.01, "site_moments_μB": {"Fe": 3.19, "Ni1": 0.79, "Ni2": 0.84, "Ni3": 0.83, "Ni4": 0.88, "Rh": 0.74}, "spin_polarisation_at_fermi_level_percent": -67, "list_of_orders": [{"order": "parallel spins", "energy_meV_per_magnetic_atom": 0}, {"order": "spins opposed in none of the Fe–Fe pairs at 4.38 Å, half at 6.69 Å and 1/3 at 6.71 Å", "energy_meV_per_magnetic_atom": 28}, {"order": "spins opposed in none of the Fe–Fe pairs at 4.38 Å, all at 6.69 Å and 2/3 at 6.71 Å", "energy_meV_per_magnetic_atom": 56}, {"order": "spins opposed in half of the Fe–Fe pairs at 4.38 Å, all at 6.69 Å and 2/3 at 6.71 Å", "energy_meV_per_magnetic_atom": 81}, {"order": "spins opposed in all of the Fe–Fe pairs at 4.38 Å, all at 6.69 Å and 1/3 at 6.71 Å", "energy_meV_per_magnetic_atom": 101}]}, "ground_state": {"method": "r²SCAN", "program": "dft", "energy_above_hull_meV_per_atom": 16}, "notes_on_the_results": {"notes": ["By their coarse meshes of k-points, the list's energies can be several meV off.", "The polarisation is averaged over about 0.1 eV, and is negative since it favours the minority spin.", "This is the lowest state found from 11 collinear starts. The list's distances and energies, per Fe or Ni atom, are from rougher runs with fewer k-points, on the structure relaxed from parallel spins. With the two compared states relaxed and with the full k-points, the best other state of short period (spins opposed in none of the pairs at 4.38 Å, all at 6.69 Å and 2/3 at 6.71 Å) lies 55 meV per Fe or Ni atom higher. An order that turns over less often, as with two layers up and two down, or unevenly, as with one spin in four, lies closer to parallel spins, at +28 meV per Fe or Ni atom in the rougher runs, but isn't counted as the best other state. The list leaves out further states, from +86 up.", "The ground state leaves out spin–orbit coupling, which is strong on Rh, and can change or remove the moments, and with them the order and any gap."]}}